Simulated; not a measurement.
{"formula": "Sn3O4", "space_group": "P2_1/c", "property": "surface energy and band edges", "of": {"face": "(1 0 0)", "termination": "Sn, with O at 0.77 Å, O at 1.86 Å, Sn at 2.65 Å and O at 3.43 Å beneath it as cut"}, "method": {"name": "r²SCAN+rVV10 on a slab, with HSE06 for the band edges that are marked so", "program": "dft", "known_error": "In our tests on ten faces, ionisation energies were on average 0.4 eV off in HSE06 and 0.8 in r²SCAN, and up to 1.1 and 1.7 too low (MgO), and seven faces' affinities 0.3 and 0.4 eV off on average, and up to 0.9 and 1.2; the surface energy is untested."}, "notes": ["Layers, chains or molecules can stay where the learned potential left them, with forces under the limit, so the outer atoms' moves are unsure.", "The cut breaks no bond between nearest neighbours.", "The slab is bare and stoichiometric. A learned potential (PET-OMat) chose its cut and starting positions, from which r²SCAN+rVV10 relaxed it, with its middle held. A reconstruction may have been missed.", "The values leave out spin–orbit coupling.", "The remaining notes are on the crystal's structure and ground state.", "The gap in r²SCAN+rVV10 is typically 20 to 30% too narrow, by our tests."], "structure": {"cell": {"a": 8.142, "b": 4.843, "c": 5.751, "beta": 94.85}, "sites": [["Sn", "2a", 0, 0, 0], ["Sn", "4e", 0.3263, 0.0018, 0.7091], ["O", "4e", 0.0966, 0.1976, 0.7246], ["O", "4e", 0.2313, 0.6803, 0.5027]], "relaxed_in": "r²SCAN+rVV10", "starting_structure": "a calculated one from the Materials Cloud three-dimensional crystals database, as copied in the data set Massive Atomic Diversity", "slab": {"atoms": 42, "thickness_A": 24.3, "surface_cell": {"a": 4.84, "b": 5.75, "gamma": 90.0}}}, "values": {"surface_energy_J_per_m2": 0.21, "cleavage_energy_meV_per_A2": 26.1, "ionisation_energy_eV": 5.28, "electron_affinity_eV": 3.2, "ionisation_energy_hse06_eV": 5.45, "electron_affinity_hse06_eV": 2.96, "gap_at_face_eV": 2.08, "tensile_surface_stress_averaged_over_directions_N_per_m": 0.0, "outer_atoms_move_out_from_slab_middle_A": {"Sn": 0.01}}, "ground_state": {"method": "r²SCAN+rVV10", "program": "dft", "energy_above_hull_meV_per_atom": 25, "magnetic_order": "none"}, "run_times": {"this_property": ["The learned potential PET-OMat, first guess at the structure, which DFT may not use (14 atoms): 9 s on 4 vCPUs (Intel Xeon).", "The learned potential PET-OMat, screening and relaxations of candidate slabs (at most 128 atoms, 15 faces): 8.4 min on 16 vCPUs (AMD EPYC).", "r²SCAN+rVV10 relaxation in a fixed cell, 2 runs (12 k-points, cell with vacuum): 33 s (42 atoms, 2 steps) and 36 s (28 atoms, 3 steps) on 16 vCPUs (AMD EPYC).", "r²SCAN+rVV10 single point, 2 runs (20 k-points, cell with vacuum): 22 s (28 atoms) and 46 s (42 atoms) on 16 vCPUs (Intel Xeon).", "r²SCAN+rVV10 single point, 2 runs: 16 s (14 atoms, 60 k-points) and 73 s (28 atoms, 9 k-points, cell with vacuum) on 4 vCPUs (Intel Xeon).", "r²SCAN+rVV10 single point with band energies (42 atoms, 20 k-points, bands at 28 k-points, cell with vacuum): 52 s on 16 vCPUs (AMD EPYC).", "r²SCAN+rVV10 single point with band energies, 2 runs (14 atoms, bands at 1 k-point): 15 s (36 k-points) and 16 s (48 k-points) on 4 vCPUs (Intel Xeon).", "HSE06 single point with band energies (14 atoms, 48 k-points, bands at 5 k-points): 1.9 min on 16 vCPUs (Intel Xeon).", "HSE06 single point (28 atoms, 9 k-points, cell with vacuum): 3.0 min on 16 vCPUs (AMD EPYC).", "Together these used 4.5 vCPU-hours."]}}